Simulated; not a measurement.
{"step": "CO2* → CO* + O*", "covered_by": "CO*, 9 in the cell, or 7.8 a nm²", "face": "NiSi₂(111)", "about": "Part of a network of reactions for the thermal atomic layer deposition of NiSi2 on itself. The slab was cut from the crystal at rev-vdW-DF2's lattice (a = 5.437 Å), and is 10.9 Å thick, with its lowest 50% of atoms held and Si outermost. In rev-vdW-DF2 it had the lowest surface energy of 18 endings of 9 low-index faces that aren't polar, each in its smallest cell, at chemical potentials midway between those of the film's equilibria with its two neighbouring solids. In rev-vdW-DF2's tests of this slab with Cl, CO and an adatom, a finer k-mesh than the energies' moved an energy of adsorption by up to 0.02 eV (2.5%), a wider cell (where the site was the same) by 0.009 eV (1.1%), and more held layers by 0.01 eV (1.2%), where the percentages are of those energies' mean size.", "method": "Plane-wave PAW DFT in our DFT code. rev-vdW-DF2 made the structures and vibrations, from starts that learned potentials proposed, and r²SCAN+rVV10, optB88-vdW and RPBE are single points on those structures. optB88-vdW is close kin to rev-vdW-DF2, so their agreement shows little. RPBE has no dispersion, so it binds large fragments too weakly, to the slab and to each other. A star marks what is adsorbed. Energies are electronic, with no zero-point energy unless they say so. PET-MAD ran with D3 dispersion. The slab is Ni36Si72, with its lowest 54 atoms held, in a cell of 1.15 nm² by 30 Å, with a dipole correction. Its k-mesh is 2×2 shifted for structures and 3×3 shifted for energies, which are extrapolated from a Gaussian smearing of 0.2 eV. Each energy had a search for lower electronic states. rev-vdW-DF2's also tested for a magnet, and the other methods have spin only where it found one. In a bond or a structure the slab's atoms are marked (s) and the layer's (l), and z is from the slab's highest atom under the layer alone. Atoms count as bonded within 1.22 times the sum of their covalent radii plus 0.1 Å, and hollows of different stacking aren't told apart. Wavenumbers are with the slab held still, so by the reduced mass the stretch of a bond to one of its atoms is too low, by up to about half where that atom is much the lighter. The layer is held still too, so the stretch of a heavy atom's bond to one of its light atoms can be several times too low. The layer's copies are spectators, and whatever the equation names is added to them. Every structure has that same count, which stay whole on the slab but are arranged anew, and its energy is taken against the layer alone, as its own search arranged it, which needn't be the lowest way. What is added can squeeze the spectators into the rest of a small cell, which can cost more than on a wide face at this coverage. Only a metal atom that is added, bare or in a complex, may bond to spectators, and not if one of its ligands is their like. Any other bond to one counts as another species, and so as another step. Whether such a layer would form, or last at a process's temperature, isn't tested here. Each reactant and product is at its lowest found, in a cell of its own with the whole layer.", "the_layer_alone_in_rev-vdW-DF2": {"copies_by_their_bonds": {"C to 1 Si": 5, "C to 1 Ni and 1 Si": 4}}, "search": "The learned potential PET-MAD began 18 scans and 40 guesses with the bonds half made, tried tops in 112 further arrangements of the spectators, and refined the lowest. DFT tried 2 of its lowest paths, and a lower one may exist. Moves between sites, of the spectators too, are taken to be faster than the step.", "known_errors": ["Against 15 barriers of small molecules on Ru, Rh, Ir and NiAl, derived from measurements (three are those of functionals that match molecular beams, one of them RPBE), the mean absolute error was 0.41 eV (46% of the mean size) in rev-vdW-DF2, 0.50 (55%) in r²SCAN+rVV10, 0.35 (39%) in optB88-vdW and 0.16 (18%) in RPBE. On average rev-vdW-DF2 put the 7 from the gas 0.56 eV (77%) too low, the 5 splittings on the surface 0.29 eV (31%) too low and the 3 recombinations 0.28 eV (22%) too high. In rev-vdW-DF2, 29 differences between them of over 0.2 eV (0.87 on average) were 58% off, and 86% had the right sign. So rev-vdW-DF2 missed our pass mark (0.2 eV and 25%, with differences under 50% off and 85% right in sign). RPBE met it. Trends between faces are barely tested. No measured case had a halogen, a precursor or a large ligand, or was on Mo or a silicide.", "That check is of clean faces. Among spectators only two values were checked, water's binding among O on Ru and CO's barrier to burning among O on Rh (with 0.44 of a layer, against the measured 0.5), and the mean absolute error was 0.18 eV (20% of the mean size) in rev-vdW-DF2, 0.33 (37%) in r²SCAN+rVV10, 0.18 (21%) in optB88-vdW and 0.27 (30%) in RPBE. These are too few for a pass.", "A lower arrangement may exist. A fragment that is no step's reactant has seldom had such a start.", "Of 161 random states and tops on covered faces, a search twice as long from another seed found one lower by over 0.1 eV for 29 (18%), by 1.12 eV at most, and only a higher one for 25. It found one for 1 of the 2 that had none.", "In 14 random cases with no spin in the narrower cells, VASP's r²SCAN+rVV10 gave the saddles' heights over their two ends within 0.008 eV of this program's on average (1.0% of their mean size), and 0.04 eV at worst."], "outcome": "The top is a saddle that was converged on DFT's forces, with a negative curvature along its mode. DFT relaxations from its two sides gave the structures before and after it. Those could stop at 0.05 eV/Å, so either may be a shelf and no true minimum.", "top_above_the_reactants_eV": {"covered": {"r²SCAN+rVV10": 1.66, "optB88-vdW": 0.94, "RPBE": 2.9}, "clean": {"rev-vdW-DF2": 0.68, "r²SCAN+rVV10": 0.74, "optB88-vdW": 0.58, "RPBE": 0.49}}, "top_above_the_free_molecule_eV": {"covered": {"r²SCAN+rVV10": 0.63, "optB88-vdW": -0.05, "RPBE": 2.77, "signs": "differ"}, "clean": {"rev-vdW-DF2": 0.41, "r²SCAN+rVV10": 0.38, "optB88-vdW": 0.28, "RPBE": 1.03}}, "top_above_the_products_eV": {"covered": {"r²SCAN+rVV10": 1.85, "optB88-vdW": 1.28, "RPBE": 2.41}, "clean": {"rev-vdW-DF2": -0.03, "r²SCAN+rVV10": -0.04, "optB88-vdW": 0.01, "RPBE": 0.19}}, "reaction_energy_eV": {"covered": {"rev-vdW-DF2": -0.24, "r²SCAN+rVV10": -0.19, "optB88-vdW": -0.34, "RPBE": 0.49, "range": "0.83 eV, 263% of their mean size (0.15 eV without RPBE)", "signs": "differ, but only by RPBE's"}, "clean": {"rev-vdW-DF2": 0.71, "r²SCAN+rVV10": 0.78, "optB88-vdW": 0.57, "RPBE": 0.3}}, "rise_of_the_top_from_the_clean_face_eV": {"r²SCAN+rVV10": 0.24, "optB88-vdW": -0.33, "RPBE": 1.74, "signs": "differ"}, "rates": {"about": "By transition-state theory, at kT/h over the highest in free energy of the top and the two sides, with no tunnelling, diffusion or count of equivalent paths. Where two fragments meet, a constant is per site, and is to be multiplied by both coverages. The adsorbate's atoms vibrate harmonically on a rigid slab, with imaginary modes and those under 50 cm⁻¹ raised to that, which understates the entropy of what is loosely bound. They leave out the layer's own vibrations and the entropy of its arrangements.", "°C": [200, 300, 400], "forward": {"rev-vdW-DF2_zero_point_change_to_the_top_eV": -0.05, "rev-vdW-DF2_prefactor_over_the_top_at_300_°C_per_s": "9.0e+12", "log10_rate_constant_per_s": {"rev-vdW-DF2": [-0.4, 2.0, 3.7], "r²SCAN+rVV10": [-4.3, -1.2, 0.9], "optB88-vdW": [3.4, 5.1, 6.3], "RPBE": [-17.5, -12.1, -8.3], "range": [20.9, 17.2, 14.6], "range_without_RPBE": [7.7, 6.3, 5.4]}}, "backward": {"rev-vdW-DF2_zero_point_change_to_the_top_eV": -0.02, "rev-vdW-DF2_prefactor_over_the_top_at_300_°C_per_s": "5.7e+13", "log10_rate_constant_per_s": {"rev-vdW-DF2": [-2.5, 0.4, 2.5], "r²SCAN+rVV10": [-5.8, -2.3, 0.1], "optB88-vdW": [0.3, 2.7, 4.4], "RPBE": [-11.7, -7.2, -4.0], "range": [12.0, 9.9, 8.4], "range_without_RPBE": [6.1, 5.0, 4.3]}}, "from_the_gas": {"about": "Of an ideal gas that is trapped at every collision, and then either leaves or takes this step, on 15 sites a nm². It assumes a free way to where the path begins, which may be a ready hole in the layer, so the real chance may be orders of magnitude lower.", "collisions_per_site_and_s_at_10_Pa": [12000.0, 11000.0, 10000.0], "log10_chance_per_collision_if_the_way_in_is_free": {"rev-vdW-DF2": [-8.1, -7.2, -6.5], "r²SCAN+rVV10": [-9.7, -8.5, -7.7], "optB88-vdW": [-2.6, -2.6, -2.6], "RPBE": [-32.5, -27.4, -23.7], "range": [29.9, 24.8, 21.1], "range_without_RPBE": [7.1, 5.9, 5.1]}}}, "in_rev-vdW-DF2": {"apart": {"CO2*": "C to 1 Si; O to 1 Si", "CO*": "C to 1 Ni and 3 Si; O to 1 Si", "O*": "O to 2 Si"}, "along_the_path": {"before": {"eV_against_the_top_on_the_structures_mesh": -0.08, "parting_C2–O3_Å": 1.47, "bonded": "C to 1 Si; O to 1 Ni and 1 Si"}, "top": {"eV_against_the_top_on_the_structures_mesh": 0.0, "parting_C2–O3_Å": 1.85, "bonded": "C to 1 Si; O to 1 Ni and 1 Si"}, "after": {"eV_against_the_top_on_the_structures_mesh": -0.19, "parting_C2–O3_Å": 2.9, "bonded": "C to 1 Si; O to 1 Ni and 1 Si"}}, "at_the_top": {"bonds_to_the_slab_Å": {"C2–Si(s)": [1.99], "O3–Si(s)": [1.68], "O3–Ni(s)": [2.09]}, "own_bonds_Å": {"O1–C2": 1.16}, "bader_charge_e": -1.52, "bader_charges_e": {"O1": -1.04, "C2": 0.81, "O3": -1.29}, "work_function_eV": {"the_layer_alone": 5.31, "with_it": 5.67}, "wavenumbers_cm-1": "124i 82 184 254 293 371 501 601 1946", "to_the_nearest_spectators_Å": ["O3–C(l) 2.74", "O3–C(l) 3.07", "C2–C(l) 3.07"]}}, "notes": ["Where a top lies below the reactants or the products, the barrier is only the rise to the higher of those."], "doubts": ["Some of these results are doubtful; see the notes after them."], "notes_on_the_results": {"doubts": ["CO2*, with the layer, moves an atom of the slab by about 1.04 Å, so it doesn't simply lie on the face as that was cut.", "CO*, with the layer, moves an atom of the slab by about 1.04 Å, so it doesn't simply lie on the face as that was cut.", "In rev-vdW-DF2 1 of 5 starts of CO* didn't stay as they were. The lowest of those bonded to a spectator, or changed or pushed off one, 0.40 eV below the given state, which may be short-lived.", "O*, with the layer, moves an atom of the slab by about 0.97 Å, so it doesn't simply lie on the face as that was cut.", "In rev-vdW-DF2 1 of 5 starts of O* didn't stay as they were. The lowest of those bonded to a spectator, or changed or pushed off one, 0.35 eV below the given state, which may be short-lived.", "The top, with the layer, moves an atom of the slab by about 1.39 Å, so it doesn't simply lie on the face as that was cut.", "The layer itself may not last. In rev-vdW-DF2 a structure of it in which two copies came within bonding distance lay 0.56 eV lower, and was set aside."]}, "run_times": ["a search for a fragment's layers with the learned potential PET-MAD (144 atoms): 4,482 s on 16 vCPUs (AMD EPYC).", "anneals by molecular dynamics, and relaxations with a learned potential, and not DFT (126 atoms): 130 s on one shared H100.", "relaxations with a learned potential, and not DFT (126 atoms): 2 s on one shared H100.", "rev-vdW-DF2 relaxation of a slab in our DFT code, 5 runs (126 atoms): 124 to 413 s each on 16 vCPUs (AMD EPYC).", "rev-vdW-DF2 single point on a slab in our DFT code, with a search for lower electronic states, 4 runs (126 to 129 atoms): 54 to 514 s each on 16 vCPUs (AMD EPYC, Intel Xeon).", "a search for a fragment's poses with the learned potential PET-MAD (111 atoms): 896 s on 16 vCPUs (AMD EPYC).", "a search for a step's saddles with the learned potential PET-MAD, 2 runs (111 to 129 atoms): 2,733 to 3,627 s each on 16 vCPUs (AMD EPYC, Intel Xeon).", "a search for a fragment's poses among spectators with the learned potential PET-MAD (129 atoms): 1,135 s on 16 vCPUs (AMD EPYC).", "rev-vdW-DF2 search for a saddle and its ends in our DFT code, with the learned potential PET-MAD choosing the steps (129 atoms): 7,343 s on 16 vCPUs (Intel Xeon).", "r²SCAN+rVV10 single point on a slab in our DFT code, with a search for lower electronic states, 2 runs (126 to 129 atoms): 160 to 183 s each on 16 vCPUs (AMD EPYC).", "optB88-vdW single point on a slab in our DFT code, with a search for lower electronic states, 2 runs (126 to 129 atoms): 87 to 225 s each on 16 vCPUs (AMD EPYC, Intel Xeon).", "RPBE single point on a slab in our DFT code, with a search for lower electronic states, 2 runs (126 to 129 atoms): 95 to 199 s each on 16 vCPUs (AMD EPYC, Intel Xeon).", "rev-vdW-DF2 force constants of an adsorbate by finite differences in our DFT code (129 atoms): 334 s on 16 vCPUs (AMD EPYC)."]}